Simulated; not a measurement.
{"formula": "Li2OsBr6", "space_group": "P-31m", "property": "effective masses", "method": {"name": "r²SCAN+rVV10 without spin–orbit coupling or phonons, as the bare bands' conductivity masses, averaged over each edge's carriers at 300 K", "program": "The DFT code and BoltzTraP2 26.3.1"}, "notes": ["A carrier's mass is the harmonic mean over directions.", "The distance to the next band is the least at one k-point, among the states within 0.1 eV of the edge.", "The masses are averaged over magnetic domains.", "Spin–orbit coupling on its heavy atoms can change the masses markedly.", "The moments are held in their order, which a real crystal may have lost at 300 K. Another order, even of nearly the same energy, can halve or double a heavy mass.", "The remaining notes are on the crystal's structure and ground state.", "Without a U, the gap in r²SCAN+rVV10 of a compound with moments on an open d shell can be several times too narrow.", "The magnetic orders were compared without spin–orbit coupling, which is strong on Os, and can change which is lowest.", "r²SCAN+rVV10 can choose the wrong magnetic order, or give one to a crystal that really has none."], "caution": "Some of these results are doubtful; see the notes after them.", "values": {"electron_mass_mₑ": 5.7, "electron_masses_by_direction_mₑ": {"in the ab plane": 4.5, "along c": 12}, "electron_density_of_states_mass_mₑ": 6.5, "effective_density_of_conduction_states_at_300_K_per_cm3": 4.2e+20, "distance_to_the_next_conduction_band_of_its_spin_eV": 0.02, "hole_mass_mₑ": 8.9, "hole_masses_by_direction_mₑ": {"in the ab plane": 7.3, "along c": 16}, "hole_density_of_states_mass_mₑ": 11, "effective_density_of_valence_states_at_300_K_per_cm3": 8.6e+20, "distance_to_the_next_valence_band_of_its_spin_eV": 0.39}, "structure": {"cell": {"a": 6.517, "c": 6.153}, "sites": [["Li", "2c", "1/3", "2/3", 0], ["Os", "1a", 0, 0, 0], ["Br", "6k", 0.312, 0, 0.2359]], "relaxed_in": "r²SCAN+rVV10", "starting_structure": "a calculated one, made by putting other elements into a structure from the Materials Project or the Crystallography Open Database and relaxing it with the learned potential PET-OMat"}, "ground_state": {"method": "r²SCAN+rVV10", "program": "dft", "energy_above_hull_meV_per_atom": 3, "magnetic_order": "antiferromagnetic"}, "notes_on_the_results": {"notes": ["HSE06 puts a band edge in another valley, so the masses may differ from these.", "The gap of these bands, 0.36 eV, is well under HSE06's, 1.39, so their edges may be other states than the real ones, or have other shapes.", "The magnetic cell is twice as large as the crystal's primitive cell. That folds the bands, so the next band can be the same one, brought from another wavevector.", "The remaining notes are on the crystal's structure and ground state.", "In its magnetic order, a distortion strains the crystal by up to 0.5% and shifts atoms by up to 0.01 Å, which is averaged out in the structure that is given.", "By the formula's charges, its Os has four 5d electrons, and in an octahedron spin–orbit coupling usually leaves such an ion with no moment (J = 0). So the real crystal may well have no moments on Os, and no order of them. In our tests K₂OsBr₆ and Ba₂YIrO₆ kept their moments even with the coupling, though both are really non-magnetic (Warzanowski et al., doi:10.1103/PhysRevB.108.125120, 2023; and Hammerath et al., arXiv:1707.06027, 2017)."], "on_the_method": {"known_error": "We have no test on magnets or on bands as narrow as its electrons' and holes', whose masses depend strongly on the functional, and whose real carriers often hop as small polarons."}}, "run_times": {"this_property": ["r²SCAN+rVV10 single point with band energies, 6 runs (18 atoms, 96 k-points, spin-polarised): from 17 s (bands at 1 k-point) to 41 s (bands at 320 k-points) on 16 vCPUs, summing to 3.0 min.", "BoltzTraP2, band interpolation and Boltzmann transport (18 atoms, 8 bands, 421 irreducible k-points): 4 s on 4 vCPUs (Intel Xeon).", "Together these used 49 vCPU-minutes."]}}